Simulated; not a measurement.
{"material": "amorphous SiO₂/largely crystalline HfO₂ with an oxide layer of 50% Tm and 50% Zr", "family": "dipole layers between amorphous silica and largely crystalline hafnia", "design": {"dopant": "Tm", "codopant": "Zr", "share": 50}, "added_cations_1e14_per_cm2": {"Tm": 3.63, "Zr": 3.63}, "method": "Learned potentials made this structure. NEP89 quenched the two films, and PET-MAD relaxed them, and then, with every mass set to 25 u, melted the middle of the stack at 5000 K, held it at 3200 K for 4.5 ps, cooled it to 1400 K in 9 ps and then to 100 K, and relaxed it. r²SCAN in our DFT code at 500 eV (PAW, Γ point, dipole correction) then relaxed it for up to 12 steps, towards 0.12 eV/Å. Atoms tagged 0 stayed where the potentials put them, and those tagged 2 moved as one body. The undoped stacks' and crystalline oxides' values were calculated beforehand in our DFT code, with the same PAW files. A threshold shift is the vacuum step of a blank, which is the same stack with a layer of HfO₂, less this stack's. The learned potential is poor for open 4f shells, so it melted Lu in place of Tm, and only the DFT relaxation tells the two apart. There Tm is trivalent, with its 4f electrons held in the core, so their levels are left out of the gap.", "check_against_measurements": "This method missed its check: for six elements, differences between mean shifts were 0.32 V off, where 0.25 was allowed and predicting no change gives 0.44. That supports a large change's direction, and not its size. The other quantities are unchecked. No measured shift was compared for Tm. No measured shift was compared for Zr.", "limits": "There is no silicon channel, gate metal or fixed charge, and the layer was put at the interface by hand. The potentials have no explicit long-range electrostatics. PET-MAD's energies favour large dipoles more than r²SCAN's do, so it probably exaggerates differences between layers. The slab's free faces can set its gap. The melt's height is fixed by an assumed volume for each oxide, which the added thickness mostly repeats.", "note": "This is one small glass. Its step scatters from glass to glass by 0.6 to 1.2 V, depending on the layer, so only the mean of many is a prediction. A state's shares are as our DFT code divides it among the atoms, and another division would give other shares.", "caution": "Some of these results are doubtful; see the notes after them.", "zero_of_the_shifts": "The blank only adds HfO₂ to HfO₂, which should shift nothing, yet its vacuum step lies 0.26 ± 0.05 V from that of the stack with no layer, for an unknown cause. So the zero of these shifts is unsure by about that much, and those from the blank were mostly more negative than the measured ones. This layer's mean shift is negative from the blank and positive from the stack with no layer, so the calculation doesn't show which way it moves a threshold.", "threshold_shift_of_all_cells_V": {"mean": -0.135, "standard_error": 0.071, "cells": 128, "mean_from_the_stack_with_no_layer": 0.13}, "r2SCAN": {"vacuum_step_hafnia_less_silica_eV": -2.395, "slab_gap_eV": 3.833, "highest_filled_state_shares": {"O": 0.95, "Si": 0.04, "Hf": 0.0, "Tm": 0.02, "Zr": 0.0}, "lowest_empty_state_shares": {"O": 0.41, "Si": 0.0, "Hf": 0.59, "Tm": 0.0, "Zr": 0.0}, "threshold_shift_V": 0.735, "largest_force_left_eV_per_angstrom": 0.111, "dopants": {"Tm": {"effective_coordination_number": 5.2, "oxygen_bond_angstrom": 2.172, "share_of_its_oxygens_on_Si": 0.21, "share_of_its_oxygens_on_Hf": 0.79}, "Zr": {"effective_coordination_number": 4.75, "oxygen_bond_angstrom": 2.058, "share_of_its_oxygens_on_Si": 0.24, "share_of_its_oxygens_on_Hf": 0.65}}, "Si_O_Si_bridges": 42, "oxygens_on_one_Si": 12, "O_O_bonds": 0}, "structure_from_the_learned_potentials": {"cell_angstrom": [10.5, 10.5, 29.0], "elements": "O O O O O O Si O O O O Si O Si O O O O O O Si Si O O O Si O O Si Si O O Si O O O Si Si O O O Si O Si O Si O O O O O Si Si Si O O Si Si O Si O Si O Si O O O Si O O O Si O Hf Hf O O Hf O Hf Hf O O Hf O O Hf O O O O O Hf Hf Hf O O O O O O Hf O Hf O O O Hf O Hf O Hf Hf Hf O O Hf O O O O O O Hf O O O O O O O O Hf O O O Hf Hf O O Hf Hf O O O Tm O O O Zr Zr O O Zr O O O Tm Tm O O Tm O Zr O O", "tags": "0111001010010010101010111001010000101100101101000110011100100100110111011222112211222222211111112221222212221112211111212111122211211221212221111111111111111111111111", "positions_angstrom": [[5.513, 0.102, 5.434], [9.856, 0.662, 9.791], [10.418, 6.97, 11.971], [5.924, 7.094, 10.392], [1.048, 9.253, 6.198], [4.401, 6.578, 8.323], [4.303, 3.7, 9.562], [0.268, 1.223, 5.393], [6.436, 1.092, 12.448], [9.171, 1.807, 7.38], [7.974, 6.078, 5.265], [6.674, 1.838, 13.847], [6.774, 4.021, 6.244], [9.333, 6.546, 8.007], [10.044, 0.008, 12.348], [2.059, 8.61, 8.512], [7.931, 7.104, 11.882], [5.366, 3.629, 8.325], [9.307, 6.428, 9.604], [2.837, 3.448, 8.885], [5.009, 7.758, 9.26], [8.251, 4.642, 6.044], [4.151, 5.071, 10.441], [8.861, 9.432, 15.384], [3.073, 2.38, 13.194], [6.03, 10.327, 8.449], [4.247, 4.987, 6.281], [6.22, 0.125, 10.028], [10.263, 1.562, 8.532], [2.368, 8.472, 10.065], [8.074, 7.434, 7.452], [4.642, 2.486, 6.026], [9.298, 1.867, 5.759], [9.106, 3.44, 5.322], [0.451, 4.109, 13.781], [2.879, 0.58, 5.934], [5.662, 10.474, 11.567], [2.811, 5.593, 11.195], [4.71, 0.629, 7.908], [7.489, 8.835, 5.338], [4.075, 0.323, 11.775], [4.408, 0.924, 6.318], [9.314, 8.828, 10.441], [3.41, 1.806, 11.701], [7.22, 0.104, 7.395], [6.36, 7.43, 11.923], [5.75, 8.758, 8.211], [9.016, 5.047, 7.433], [2.831, 7.26, 6.377], [2.005, 1.888, 10.854], [1.379, 9.502, 10.811], [1.318, 0.357, 6.314], [1.547, 7.996, 7.104], [1.618, 3.203, 9.948], [3.974, 8.716, 10.105], [1.601, 4.493, 10.933], [7.268, 7.373, 6.019], [4.265, 6.544, 6.701], [6.407, 9.324, 16.373], [5.257, 3.793, 6.712], [1.049, 0.831, 7.851], [7.992, 9.091, 16.673], [5.643, 7.14, 6.058], [7.098, 10.354, 5.783], [4.511, 2.609, 10.762], [2.225, 6.939, 10.51], [0.276, 7.023, 7.387], [10.318, 10.022, 10.844], [6.022, 9.011, 12.169], [0.24, 2.988, 9.161], [8.124, 0.929, 5.121], [9.248, 7.301, 10.975], [4.466, 3.251, 18.091], [0.478, 1.925, 23.448], [0.479, 7.18, 23.446], [5.731, 3.078, 23.87], [1.643, 7.273, 19.827], [5.561, 1.945, 16.936], [9.232, 8.329, 23.871], [9.23, 9.765, 22.342], [0.688, 1.35, 19.824], [9.371, 9.892, 20.288], [2.224, 8.327, 23.872], [7.478, 7.181, 23.451], [7.478, 0.675, 21.862], [3.978, 0.675, 21.86], [2.229, 4.514, 22.349], [5.729, 8.329, 23.879], [9.229, 5.887, 23.82], [5.848, 4.972, 20.068], [0.147, 1.923, 14.885], [0.612, 0.206, 18.241], [1.861, 2.93, 14.699], [7.736, 0.463, 19.612], [0.356, 8.744, 19.302], [9.45, 7.219, 19.684], [7.482, 3.402, 22.055], [3.979, 5.927, 21.864], [0.482, 5.918, 21.867], [8.248, 9.986, 17.991], [0.48, 3.392, 22.057], [3.978, 7.178, 23.451], [5.726, 0.637, 23.816], [2.228, 9.762, 22.341], [9.14, 1.911, 19.844], [0.479, 8.642, 22.048], [2.232, 5.885, 23.821], [5.73, 4.518, 22.345], [4.342, 0.441, 17.648], [3.883, 0.123, 19.598], [8.3, 7.551, 17.082], [5.728, 9.766, 22.347], [9.232, 4.516, 22.348], [7.585, 6.295, 19.779], [3.607, 5.829, 18.002], [9.119, 4.666, 20.17], [6.285, 5.29, 14.62], [5.836, 10.284, 20.153], [2.227, 3.074, 23.878], [7.186, 2.045, 18.186], [3.979, 3.4, 22.06], [6.003, 3.887, 16.237], [2.302, 4.42, 16.038], [5.525, 5.041, 17.886], [2.27, 4.712, 20.175], [9.228, 0.635, 23.815], [3.98, 8.649, 22.062], [0.478, 0.668, 21.863], [3.3, 8.461, 16.221], [3.884, 8.711, 18.915], [7.478, 5.928, 21.867], [7.697, 5.124, 18.116], [9.35, 6.018, 16.453], [9.229, 3.077, 23.874], [5.727, 5.887, 23.819], [1.976, 9.952, 20.261], [7.479, 1.931, 23.444], [0.507, 5.574, 19.769], [7.478, 8.649, 22.06], [2.227, 0.632, 23.813], [3.978, 1.927, 23.445], [8.858, 3.392, 18.463], [2.618, 1.823, 19.405], [8.208, 5.529, 14.821], [5.796, 6.501, 13.125], [2.029, 6.684, 16.651], [9.328, 3.85, 16.568], [1.229, 10.033, 15.01], [8.198, 1.465, 14.313], [2.437, 3.423, 17.915], [9.928, 0.16, 14.286], [0.479, 3.214, 18.77], [2.908, 5.808, 12.778], [5.032, 8.22, 17.198], [5.974, 7.144, 18.827], [5.629, 1.464, 15.023], [0.996, 8.433, 17.447], [9.077, 3.425, 14.513], [3.721, 6.753, 19.909], [6.821, 3.483, 13.693], [0.34, 6.669, 15.316], [0.938, 6.068, 13.389], [2.33, 1.888, 16.522], [2.034, 10.118, 16.705], [0.413, 5.709, 17.789], [5.546, 6.41, 16.224]]}, "structure_after_r2SCAN": {"cell_angstrom": [10.5, 10.5, 29.0], "elements": "O O O O O O Si O O O O Si O Si O O O O O O Si Si O O O Si O O Si Si O O Si O O O Si Si O O O Si O Si O Si O O O O O Si Si Si O O Si Si O Si O Si O Si O O O Si O O O Si O Hf Hf O O Hf O Hf Hf O O Hf O O Hf O O O O O Hf Hf Hf O O O O O O Hf O Hf O O O Hf O Hf O Hf Hf Hf O O Hf O O O O O O Hf O O O O O O O O Hf O O O Hf Hf O O Hf Hf O O O Tm O O O Zr Zr O O Zr O O O Tm Tm O O Tm O Zr O O", "tags": "0111001010010010101010111001010000101100101101000110011100100100110111011222112211222222211111112221222212221112211111212111122211211221212221111111111111111111111111", "positions_angstrom": [[5.513, 0.102, 5.434], [9.882, 0.689, 9.816], [10.487, 7.035, 11.934], [5.964, 7.071, 10.385], [1.048, 9.253, 6.198], [4.401, 6.578, 8.323], [4.316, 3.682, 9.543], [0.268, 1.223, 5.393], [6.578, 1.038, 12.403], [9.171, 1.807, 7.38], [7.974, 6.078, 5.265], [6.921, 1.762, 13.783], [6.774, 4.021, 6.244], [9.333, 6.546, 8.007], [10.142, -0.057, 12.322], [2.059, 8.61, 8.512], [8.012, 7.24, 11.849], [5.366, 3.629, 8.325], [9.303, 6.39, 9.604], [2.837, 3.448, 8.885], [5.043, 7.742, 9.255], [8.251, 4.642, 6.044], [4.207, 5.05, 10.416], [9.257, 9.327, 15.406], [3.268, 2.412, 13.186], [6.03, 10.327, 8.449], [4.247, 4.987, 6.281], [6.256, 0.099, 10.024], [10.263, 1.562, 8.532], [2.422, 8.474, 10.049], [8.074, 7.434, 7.452], [4.642, 2.486, 6.026], [9.298, 1.867, 5.759], [9.106, 3.44, 5.322], [0.697, 4.081, 13.809], [2.879, 0.58, 5.934], [5.72, 10.448, 11.561], [2.885, 5.595, 11.16], [4.71, 0.629, 7.908], [7.489, 8.835, 5.338], [4.149, 0.329, 11.792], [4.408, 0.924, 6.318], [9.456, 8.818, 10.305], [3.496, 1.81, 11.689], [7.22, 0.104, 7.395], [6.425, 7.427, 11.904], [5.75, 8.758, 8.211], [9.016, 5.047, 7.433], [2.831, 7.26, 6.377], [2.054, 1.92, 10.906], [1.477, 9.54, 10.797], [1.318, 0.357, 6.314], [1.547, 7.996, 7.104], [1.637, 3.206, 9.965], [4.022, 8.71, 10.1], [1.641, 4.517, 10.935], [7.268, 7.373, 6.019], [4.265, 6.544, 6.701], [6.814, 9.323, 16.411], [5.257, 3.793, 6.712], [1.049, 0.831, 7.851], [8.388, 9.008, 16.698], [5.643, 7.14, 6.058], [7.098, 10.354, 5.783], [4.568, 2.587, 10.721], [2.279, 6.94, 10.498], [0.276, 7.023, 7.387], [10.408, 10.018, 10.797], [6.01, 8.979, 12.185], [0.256, 2.98, 9.185], [8.124, 0.929, 5.121], [9.32, 7.332, 10.924], [4.899, 3.205, 18.01], [0.927, 1.956, 23.396], [0.928, 7.211, 23.394], [6.18, 3.109, 23.818], [2.067, 7.277, 19.701], [5.99, 1.887, 16.881], [9.681, 8.361, 23.819], [9.678, 9.796, 22.291], [1.099, 1.331, 19.766], [9.861, 9.955, 20.254], [2.672, 8.359, 23.821], [7.927, 7.212, 23.4], [7.927, 0.707, 21.81], [4.426, 0.707, 21.808], [2.677, 4.545, 22.298], [6.178, 8.36, 23.827], [9.678, 5.918, 23.768], [6.291, 4.94, 20.029], [0.408, 1.846, 14.854], [1.032, 0.216, 18.173], [2.097, 2.915, 14.704], [8.173, 0.464, 19.563], [0.768, 8.753, 19.226], [9.862, 7.243, 19.666], [7.931, 3.433, 22.003], [4.427, 5.958, 21.813], [0.93, 5.95, 21.815], [8.721, 9.87, 18.02], [0.929, 3.424, 22.006], [4.427, 7.209, 23.399], [6.174, 0.669, 23.765], [2.676, 9.794, 22.289], [9.566, 1.918, 19.81], [0.927, 8.674, 21.996], [2.68, 5.916, 23.769], [6.179, 4.549, 22.294], [4.726, 0.437, 17.597], [4.311, 0.098, 19.53], [8.635, 7.452, 17.079], [6.177, 9.797, 22.295], [9.681, 4.547, 22.297], [8.018, 6.288, 19.705], [4.018, 5.781, 17.924], [9.55, 4.681, 20.121], [6.614, 5.223, 14.541], [6.27, 10.308, 20.109], [2.675, 3.106, 23.826], [7.639, 1.977, 18.117], [4.428, 3.432, 22.008], [6.453, 3.831, 16.185], [2.62, 4.382, 16.035], [5.952, 4.993, 17.822], [2.701, 4.744, 20.133], [9.676, 0.666, 23.763], [4.428, 8.68, 22.01], [0.927, 0.7, 21.811], [3.686, 8.431, 16.18], [4.332, 8.69, 18.864], [7.926, 5.959, 21.815], [8.117, 5.075, 18.069], [9.68, 5.935, 16.378], [9.678, 3.108, 23.823], [6.176, 5.918, 23.767], [2.401, 9.944, 20.203], [7.928, 1.963, 23.392], [0.927, 5.596, 19.715], [7.926, 8.681, 22.008], [2.676, 0.664, 23.762], [4.426, 1.959, 23.394], [9.296, 3.37, 18.417], [3.038, 1.814, 19.369], [8.541, 5.466, 14.727], [5.975, 6.424, 13.1], [2.378, 6.648, 16.604], [9.689, 3.791, 16.502], [1.565, 9.996, 14.92], [8.431, 1.345, 14.265], [2.861, 3.367, 17.875], [10.216, 0.079, 14.251], [0.904, 3.205, 18.714], [3.039, 5.817, 12.735], [5.42, 8.16, 17.128], [6.366, 7.084, 18.767], [5.883, 1.426, 14.975], [1.373, 8.436, 17.371], [9.333, 3.322, 14.454], [4.154, 6.717, 19.832], [7.098, 3.404, 13.624], [0.67, 6.644, 15.296], [1.053, 6.063, 13.305], [2.663, 1.847, 16.474], [2.412, 10.102, 16.595], [0.725, 5.702, 17.748], [5.945, 6.353, 16.162]]}, "notes_on_the_results": {"known_limit": "Where our DFT code holds a lanthanide's 4f shell in the core, it uses pslibrary's PAW files with an added f projector. That projector was set by agreement with VASP, so a repeat in VASP isn't wholly independent. "}, "run_times": ["melt and quench of 2 cells with the learned potential PET-MAD, 64 runs (166 atoms): 2,627 to 6,850 s each on 4 vCPUs (AMD EPYC, Intel Xeon).", "r²SCAN relaxation in our DFT code, 128 runs (166 atoms): 137 to 1,995 s each on 16 vCPUs (AMD EPYC, Intel Xeon).", "HSE06 single point in our DFT code, 4 runs (166 atoms): 693 to 1,357 s each on 16 vCPUs (AMD EPYC, Intel Xeon)."]}